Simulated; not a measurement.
{"formula": "HgCd3Se4", "space_group": "P-43m", "property": "dielectric response", "method": {"name": "r²SCAN perturbation theory for the field, and r²SCAN+rVV10 finite displacements for the vibrations, at 0 K", "program": "dft", "known_error": "In our tests against measurements, in r²SCAN, electronic permittivities of main-group and closed-shell compounds were typically 4% too high (65 crystals), and static ones under 20 were 4% off (85, mostly measured at room temperature)."}, "notes": ["In our tests on crystals that have gaps under 1.5 eV and no Pb or Bi, the electronic permittivity was up to 40% off.", "The indices and the reflectance, at normal incidence, hold well below the gap and above the vibrations, and the polarisability is by Clausius and Mossotti's relation.", "Tensors have x along a and y in the plane of a and b, and a Born tensor is that of the atom at its site's listed position, with a row for each direction of the field.", "The listed frequencies are harmonic, at Γ and transverse, with each degenerate set given once. Stability away from Γ wasn't calculated.", "The static permittivity is for a cell that keeps its shape, so it leaves out any part from a piezoelectric strain.", "The values leave out spin–orbit coupling.", "The remaining notes are on the crystal's structure and ground state.", "Without spin–orbit coupling, a narrow gap in r²SCAN+rVV10 of a compound of Sb, Te, Hg or Tl can be too wide as well as too narrow.", "With spin–orbit coupling a gap in r²SCAN+rVV10 is usually too narrow, so it needn't be nearer the real one than the gap without."], "caution": "Some of these results are doubtful; see the notes after them.", "structure": {"cell": {"a": 6.112}, "sites": [["Hg", "1a", 0, 0, 0], ["Cd", "3c", 0, 0.5, 0.5], ["Se", "4e", 0.2516, 0.2516, 0.2516]], "relaxed_in": "r²SCAN+rVV10", "starting_structure": "a calculated one from the Alexandria database"}, "values": {"static_permittivity": 13.1, "electronic_permittivity": 7.79, "ionic_permittivity": 5.35, "refractive_index": 2.79, "principal_refractive_indices": [2.792, 2.792, 2.792], "birefringence": 0.0, "reflectance_below_the_gap": 0.223, "electronic_polarisability_Å3_per_formula_unit": 37.8, "static_permittivity_tensor": [[13.1, 0, 0], [0, 13.1, 0], [0, 0, 13.1]], "electronic_permittivity_tensor": [[7.79, 0, 0], [0, 7.79, 0], [0, 0, 7.79]], "born_charges_e": [{"site": "Hg", "mean": 2.8}, {"site": "Cd", "mean": 2.29, "tensor": [[2.13, 0, 0], [0, 2.36, 0], [0, 0, 2.36]]}, {"site": "Se", "mean": -2.41, "tensor": [[-2.41, -0.1, -0.1], [-0.1, -2.41, -0.1], [-0.1, -0.1, -2.41]]}], "infrared_active_frequencies_cm-1": [23, 127, 157, 181], "permittivity_that_each_adds": [1.19, 0.49, 3.27, 0.4], "other_optical_frequencies_cm-1": [38, 173, 176, 186], "highest_polar_longitudinal_frequency_cm-1": 199}, "ground_state": {"method": "r²SCAN+rVV10", "program": "dft", "energy_above_hull_meV_per_atom": 9, "magnetic_order": "none"}, "notes_on_the_results": {"notes": ["The least direct gap is only 0.56 eV in r²SCAN, whose gaps are usually too narrow, so the electronic permittivity and the figures that follow from it may be too large. In our tests r²SCAN's ε∞ was 7% above measurement in GaAs, but 29% in Cu₂O, whose band edge has d states.", "Of the 5.35 that the ions add to the mean permittivity, 3.27 comes from the vibration at 157 cm⁻¹ (kinetic energy 56% Se and 42% Cd), 1.19 from that at 23 cm⁻¹ (47% Hg, 32% Cd and 21% Se) and 0.49 from that at 127 cm⁻¹ (59% Cd, 25% Hg and 15% Se). The polar vibrations' mean frequency, weighted by what each adds and taken over inverse squares, is 47 cm⁻¹.", "The lowest optical vibration's kinetic energy is 47% Hg, 32% Cd and 21% Se, and the highest one's 73% Se and 27% Cd."]}, "run_times": {"this_property": ["r²SCAN+rVV10 finite-difference Γ-point phonons with their ground state (8 atoms, 256 k-points): 51 s on 16 vCPUs (AMD EPYC).", "r²SCAN DFPT permittivity and Born charges with their ground state (8 atoms, 256 k-points, 256-point k-mesh for the density and further k-points of its own for the field's response): 45 s on 16 vCPUs (Intel Xeon).", "Together these used 26 vCPU-minutes."]}}